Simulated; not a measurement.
{"formula": "RbLuO2", "space_group": "R-3m", "property": "point defect", "of": {"defect": "Lu vacancy"}, "method": {"name": "r²SCAN supercell at one k-point, searched from several starting structures in PBEsol, corrected for its size, and set against HSE06's band edges", "program": "VASP 6.6.1, with our DFT code for the band edges and the permittivity, and pydefect 0.10.1 for the correction"}, "notes": ["Charges from +3 to −3 were calculated, in a supercell of 48 atoms whose images lie 9.6 Å apart. There, at one mean-value k-point, away from Γ, VASP relaxed 44 defect structures with PBEsol, and then, with r²SCAN, the best at each charge that the defect held. A relaxation stops, often at its first step in the second functional, once it is predicted to gain under 4 meV more in the first or 8 meV in the second, and that gain is counted. One that runs out of steps may have up to 50 meV left. The size correction (after Kumagai and Oba) uses a static permittivity of 9.8 to 16.7 by axis.", "Only the nearest neighbours are listed, so longer bonds may be left out.", "The remaining notes are on the crystal's structure and ground state.", "The gap in r²SCAN is typically 20 to 30% too narrow, by our tests."], "caution": "Some of these results are doubtful; see the notes after them.", "structure": {"cell": {"a": 3.4, "c": 19.464}, "sites": [["Rb", "3a", 0, 0, 0], ["Lu", "3b", 0, 0, 0.5], ["O", "6c", 0, 0, 0.2246]], "relaxed_in": "r²SCAN", "starting_structure": "a measured one from the Crystallography Open Database"}, "values": {"stable_charges": null, "transition_levels": null, "formation_energy_with_fermi_level_at_valence_band_top_eV": null, "formation_energy_with_fermi_level_in_mid_gap_eV": null}, "ground_state": {"method": "r²SCAN", "program": "our DFT code", "energy_above_hull_meV_per_atom": 0, "magnetic_order": "none"}, "notes_on_the_results": {"notes": ["The band edges are HSE06's, by our DFT code, 5.0 eV apart. Aligned by the mean electrostatic potential, HSE06's valence-band top lies 0.94 eV below r²SCAN's, and its conduction-band bottom 0.29 eV above r²SCAN's, whose gap is 3.78 eV with the supercell's settings. Unless it is said below, a deep level stays put while those edges move, so its depth changes by that edge's shift.", "The defect's levels aren't settled, since r²SCAN puts Lu's 4f levels so high that they make much of the valence-band top, and would take a hole that belongs elsewhere.", "What follows is what came out all the same, and none of it is settled. As the Fermi level rises through the gap, the defect's charge goes from +3 to +2, then +1, then 0, then −2, then −3. (+3/+2) lies 0.04 eV above the valence-band top and 4.97 eV below the conduction-band bottom. (+2/+1) lies 0.06 eV above the valence-band top and 4.96 eV below the conduction-band bottom. (+1/0) lies 0.80 eV above the valence-band top and 4.21 eV below the conduction-band bottom. (0/−2) isn't settled: it comes out 0.82 eV above the valence-band top and 4.20 eV below the conduction-band bottom, but would move towards the trapped hole's level by as much as that one is too deep, divided by its change of charge. The crossing (0/−3) doesn't depend on that, and lies 1.13 eV above the valence-band top. (−2/−3) lies 1.75 eV above the valence-band top and 3.26 eV below the conduction-band bottom: its hole traps itself on a single O (one with 2 Lu and 3 Rb neighbours). That comes from the closed shell's own orbital, counted from the band edge, which avoids the self-interaction that spreads such a carrier. This level moves with that edge, so HSE06's shift is no part of its depth.", "At a charge of −3, its 6 nearest O (at first 2.26 Å away) move about 0.3 Å outwards. At a charge of 0, with one unpaired electron and 62% of the atoms' spin on two O, one O atom nearby moves 2.1 Å, and then has 1 O at 1.47 Å. At a charge of +1, one O atom nearby moves 2.0 Å, into the empty site, and then has 2 O at 1.50 Å. At a charge of +2, with one unpaired electron and 53% of the atoms' spin on two O, one O atom nearby moves 1.9 Å, and then has 1 O at 1.48 Å, while one other O atom moves 1.9 Å, and 4 atoms have between them formed 2 O–O bonds of 1.47 Å. At a charge of +3, one O atom nearby moves 1.4 Å towards the site, and then has 2 O at 1.42 to 1.69 Å, while one other O atom moves 1.3 Å towards the site, and 4 atoms have between them formed 2 O–O bonds of 1.42 Å. At a charge of −2 the defect has the trapped hole. 73% of its orbital is on one O. The O's 2 bonds to Lu, of 2.18 Å, lengthen by 0.15 Å, and its 3 bonds to Rb, of 2.67 to 2.85 Å, lengthen by between 0.03 and 0.07 Å.", "At a charge of −1 it can rearrange, but the best such structure that was found misses being stable by 0.58 eV where it comes nearest: one O atom nearby moves 2.2 Å, and then has 1 O at 1.51 Å.", "Formation energy, not settled: 1.28 eV with the Fermi level in mid-gap (4.51 eV at the valence-band top and −6.25 eV at the conduction-band bottom), under the conditions of growth that favour the defect most, with a chemical potential, counted from the element at 0 K, of −8.44 eV for Lu, in equilibrium with O₂ gas at 1000 K and 1 bar and solid Rb₂O₂ from the Materials Project. Under the conditions that favour it least, it costs 5.19 eV more. Where the energy is below zero, the defect would form until it had moved the Fermi level.", "At a charge of −2 the defect can capture an electron from the conduction-band bottom, which frees 3.26 eV. Its luminescence isn't settled, since its levels aren't, so these numbers are only for information. The atoms then move, by 3.1 amu^½ Å in mass-weighted distance, and give 0.90 eV to phonons, so the emission peaks at 2.36 eV. Of that relaxation, 0.37 eV is the correction for the cell's size, mostly for the ions' polarisation beyond it. The motion and its forces are only those within the cell. By the forces that set off that motion, the phonons' mean energy is 39 meV, and so the Huang–Rhys factor is 23. That makes the band 0.44 eV wide at half its height in the cold, and 0.55 eV at 300 K. The two states' parabolas cross 1.5 eV up, which is the classical barrier to capture without light. Any error in HSE06's gap passes into these energies.", "At a charge of −1 or above, the vacancy's holes can bond the anions around it in many ways. So further starting structures brought those anions together, or moved one towards the empty site. The most promising new structures, if any, were also relaxed in r²SCAN, and count where it finds them clearly lower. A still lower one isn't ruled out. That near the valence-band top, and at so high a charge, (+3/+2) and (+2/+1) may not lie in the gap at all, given the error of the correction for the cell's size.", "Another form of this crystal is 2 meV per atom lower, so this one may be unstable to a distortion that this supercell can't hold."], "on_the_method": {"known_error": "This sort of defect wasn't checked systematically, but donors' levels deeper than 0.1 eV were 0.4 eV from measured ones on average, and anion vacancies' 0.6 eV; formation energies were 0.5 eV off for Schottky and Frenkel pairs, nearly all in halides, and a like calculation of neutral oxygen vacancies was 0.8 eV off."}}, "run_times": {"this_property": ["Our DFT code, r²SCAN single point (4 atoms, 196 k-points): 6 s on 4 vCPUs (Intel Xeon).", "Our DFT code, HSE06 single point with band energies (4 atoms, 100 k-points, bands at 1 k-point): 11 s on 16 vCPUs (Intel Xeon).", "Our DFT code, r²SCAN single point with band energies (4 atoms, 432 k-points, bands at 4 k-points): 5 s on 4 vCPUs (Intel Xeon).", "Our DFT code, r²SCAN DFPT Γ-point phonons, permittivity and Born charges with their ground state (4 atoms, 196 k-points, further k-points of its own for the field's response): 21 s on 4 vCPUs (AMD EPYC).", "pydefect, finite-size charge corrections, 54 runs: 2 to 5 s each on 4 vCPUs, summing to 2.2 min.", "Its runs, timed or not, include those on the perfect crystal, and any on an element, but not those behind its hull of competing phases."]}}